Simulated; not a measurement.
{"series": "Capture at the levels of N_i–N_i in wurtzite AlN", "what_changes": "the charge", "about": "These values are gathered from the members' own records, and the series may have further members that aren't given here. A pair of members is compared in the methods that have both. The methods disagree on it if two put it in opposite orders, each by more than any stated margin, and it's otherwise too close to tell if one is within that margin. Signs are counted likewise. A percentage is null where the mean size is within the margin. Agreement between methods doesn't show that they're right.", "quantities": [{"quantity": "the level above the valence band, in eV", "methods_and_checks": ["DFT, in supercells of 120 to 224 sites, with the screened hybrid HSE06, r²SCAN with 1/ε∞ of exact exchange (DD-r²SCAN), the middle-range hybrid HISS and plain r²SCAN. Each has its own band edges and its own curves, along the line between the two charges' minima. A small v is a vacancy. HSE06's levels passed their lab check, missing 55 measured ones, mostly in Si, Ge and GaN, by 0.13 eV on average (10% of the gap), while HISS's and r²SCAN's failed it. HSE06's differences within a host missed by 0.14 eV, nearly their own mean size, its only three in oxides were about 0.4 eV too shallow, and no gate oxide or silicon nitride was checked."], "members": [{"member": "(+2/+1)", "note": "Its own record has further notes.", "HSE06": 2.12, "DD-r²SCAN": 2.48, "HISS": 2.41, "r²SCAN": 1.6}, {"member": "(+1/0)", "note": "Its own record has further notes.", "HSE06": 2.67, "DD-r²SCAN": 3.16, "HISS": 3.14, "r²SCAN": 2.08}, {"member": "(0/-1)", "HSE06": 3.4, "DD-r²SCAN": 3.8, "HISS": 3.78, "r²SCAN": 2.85}], "agreement": {"margin": 0.03, "all methods": {"on_each_member's_sign": {"agree": 3, "disagree": 0}, "on_each_pair's_order": {"agree": 3, "disagree": 0}}, "DD-r²SCAN against HSE06": {"on_each_member's_sign": {"agree": 3, "disagree": 0}, "on_each_pair's_order": {"agree": 3, "disagree": 0}, "mean_difference": 0.417, "mean_absolute_difference_as_percent_of_the_mean_size": 15.3, "mean_absolute_difference_in_changes_between_members_as_percent_of_their_mean_size": 10.2}, "HISS against HSE06": {"on_each_member's_sign": {"agree": 3, "disagree": 0}, "on_each_pair's_order": {"agree": 3, "disagree": 0}, "mean_difference": 0.38, "mean_absolute_difference_as_percent_of_the_mean_size": 13.9, "mean_absolute_difference_in_changes_between_members_as_percent_of_their_mean_size": 14.1}, "r²SCAN against HSE06": {"on_each_member's_sign": {"agree": 3, "disagree": 0}, "on_each_pair's_order": {"agree": 3, "disagree": 0}, "mean_difference": -0.553, "mean_absolute_difference_as_percent_of_the_mean_size": 20.3, "mean_absolute_difference_in_changes_between_members_as_percent_of_their_mean_size": 5.5}}}, {"quantity": "the mean of the two charges' relaxation energies, in eV", "methods_and_checks": ["DFT, in supercells of 120 to 224 sites, with the screened hybrid HSE06, r²SCAN with 1/ε∞ of exact exchange (DD-r²SCAN), the middle-range hybrid HISS and plain r²SCAN. Each has its own band edges and its own curves, along the line between the two charges' minima. A small v is a vacancy. These missed their lab check: 20 in HSE06, mostly in GaN, were too large by 0.17 eV on average (53% of their mean), as an offset and not a factor, though changes within a host were good to 28%."], "members": [{"member": "(+2/+1)", "note": "Its own record has further notes.", "HSE06": 1.03, "DD-r²SCAN": 1.07, "HISS": 1.07, "r²SCAN": 0.99}, {"member": "(+1/0)", "note": "Its own record has further notes.", "HSE06": 1.48, "DD-r²SCAN": 1.58, "HISS": 1.65, "r²SCAN": 1.4}, {"member": "(0/-1)", "HSE06": 1.29, "DD-r²SCAN": 1.36, "HISS": 1.4, "r²SCAN": 1.23}], "agreement": {"margin": 0.03, "all methods": {"on_each_member's_sign": {"agree": 3, "disagree": 0}, "on_each_pair's_order": {"agree": 3, "disagree": 0}}, "DD-r²SCAN against HSE06": {"on_each_member's_sign": {"agree": 3, "disagree": 0}, "on_each_pair's_order": {"agree": 3, "disagree": 0}, "mean_difference": 0.07, "mean_absolute_difference_as_percent_of_the_mean_size": 5.5, "mean_absolute_difference_in_changes_between_members_as_percent_of_their_mean_size": 13.3}, "HISS against HSE06": {"on_each_member's_sign": {"agree": 3, "disagree": 0}, "on_each_pair's_order": {"agree": 3, "disagree": 0}, "mean_difference": 0.107, "mean_absolute_difference_as_percent_of_the_mean_size": 8.4, "mean_absolute_difference_in_changes_between_members_as_percent_of_their_mean_size": 28.9}, "r²SCAN against HSE06": {"on_each_member's_sign": {"agree": 3, "disagree": 0}, "on_each_pair's_order": {"agree": 3, "disagree": 0}, "mean_difference": -0.06, "mean_absolute_difference_as_percent_of_the_mean_size": 4.7, "mean_absolute_difference_in_changes_between_members_as_percent_of_their_mean_size": 8.9}}}, {"quantity": "the classical barrier to capturing an electron, in eV, where the level is in the gap and the curves give one under 2.5", "methods_and_checks": ["DFT, in supercells of 120 to 224 sites, with the screened hybrid HSE06, r²SCAN with 1/ε∞ of exact exchange (DD-r²SCAN), the middle-range hybrid HISS and plain r²SCAN. Each has its own band edges and its own curves, along the line between the two charges' minima. A small v is a vacancy. These missed their lab check: half of 16 in HSE06 were 0.12 to 2.3 eV where the measured activation energy is under 0.09, so a high one doesn't show that the real capture is slow."], "members": [{"member": "(+2/+1)", "note": "Its own record has further notes. HSE06's is not found, as the level stops moving."}, {"member": "(+1/0)", "note": "Its own record has further notes. HSE06's is not found, as the level stops moving."}, {"member": "(0/-1)"}]}, {"quantity": "the classical barrier to capturing a hole, in eV, where the level is in the gap and the curves give one under 2.5", "methods_and_checks": ["DFT, in supercells of 120 to 224 sites, with the screened hybrid HSE06, r²SCAN with 1/ε∞ of exact exchange (DD-r²SCAN), the middle-range hybrid HISS and plain r²SCAN. Each has its own band edges and its own curves, along the line between the two charges' minima. A small v is a vacancy. These missed their lab check: half of 16 in HSE06 were 0.12 to 2.3 eV where the measured activation energy is under 0.09, so a high one doesn't show that the real capture is slow."], "members": [{"member": "(+2/+1)", "note": "Its own record has further notes.", "r²SCAN": 0.06}, {"member": "(+1/0)", "note": "Its own record has further notes. HSE06's and DD-r²SCAN's rest on an extended curve."}, {"member": "(0/-1)"}]}]}